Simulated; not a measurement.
{"formula": "CaCuAg", "space_group": "P-6m2", "property": "optical response and colour of a metal", "method": {"name": "r²SCAN", "program": "dft", "known_error": "In our tests on 21 metals, its reflectance near 633 nm missed the measured one by 4 percentage points in the median, but by 19 to 28 in copper, TiN and AuAl₂, and in an earlier test by 38 in VN."}, "notes": ["The spectrum is that of independent particles, without local fields or spin–orbit coupling. The free electrons' damping isn't calculated, but taken as 0.1 eV. The transitions between bands are smeared by 0.1 eV, and their lifetimes, which would smooth peaks and dips, are left out.", "A reflectance is a flat surface's at normal incidence, and the colour is that of its mirror reflection in daylight. They and ε are means over polarisations. The film is free-standing and has that mean ε, and the sunlight is AM1.5G. The sphere is far smaller than the wavelength, and a value for a range is a mean over photon energy.", "r²SCAN puts the filled d bands of Cu and Ag too high, so any transitions from them begin too low, in a true metal by some tenths of an eV.", "The lowest plasmon is taken as the first energy at which ε₁ rises through zero with an ε₂ under 2, or under 5 if that zero is sharp. The strongest peak of energy loss can lie far higher."], "structure": {"cell": {"a": 4.441, "c": 3.76}, "sites": [["Ca", "1a", 0, 0, 0], ["Cu", "1d", "1/3", "2/3", 0.5], ["Ag", "1f", "2/3", "1/3", 0.5]], "relaxed_in": "r²SCAN", "starting_structure": "a calculated one from the Alexandria database"}, "values": {"unscreened_plasma_energy_of_free_electrons_eV": 6.05, "least_unscreened_plasma_energy_over_polarisations_eV": 5.03, "polarisation_of_plasmon_and_onset": "across c", "lowest_plasmon_eV": 7.99, "interband_onset_eV": null, "reflectance_percent": {"450 nm": 54, "550 nm": 69, "633 nm": 66, "650 nm": 65}, "permittivity_at_633_nm": {"ε1": -8.5, "ε2": 9.5}, "interband_ε2": {"0.5 eV": 26, "0.75 eV": 5.8, "1 eV": 3.6, "1.25 eV": 23, "1.5 eV": 16, "2 eV": 8.8, "3 eV": 6.3, "5 eV": 2.2}, "plasmonic_quality_−ε1/ε2_at_633_nm": 0.9, "colour_CIELAB": {"L*": 86, "a*": -5, "b*": 11, "C*": 12}, "sunlight_absorbed_by_an_opaque_piece_percent": 31, "daylight_through_a_10_nm_film_percent": 39, "width_of_hyperbolic_range_eV": 0.24, "absorption_of_a_small_sphere_in_water_um2_per_um3": {"400 to 700 nm": 28, "700 to 1350 nm": 8.4}, "mean_interband_ε2_from_800_to_2500_nm": 12}, "ground_state": {"method": "r²SCAN", "program": "dft", "energy_above_hull_meV_per_atom": 88, "magnetic_order": "none"}, "notes_on_the_results": {"notes": ["The free electrons' plasma energy is 6.05 eV (6.5 across c and 5.0 along c). The plasmon is given for light polarised across c, where the crystal conducts best. That polarisation's ε₁ first rises through zero at 5.50 eV, but with an ε₂ of 2.5 that is too damped to count as a plasmon. With such a loss a zero counts only if its width is under a fifth of its energy, and this one's width is 3.29 eV. The lowest zero that is sharp, or has little loss, is the plasmon at 7.99 eV. By axis, the lowest plasmons are: 7.99 eV (a zero at 5.50 eV is too damped) across c and 1.57 eV along c.", "Up to 8 eV, the mean ε₂ of the transitions between bands has local peaks of 23 at 1.3 eV and 2.9 at 5.8 eV. For light polarised across c, the ε₂ of the transitions between bands is already over 1 at 0.3 eV, the lowest energy that is looked at, so no onset is given. A clear window, in which it stays under 1 just above the plasmon, is looked for only where the plasmon lies under 5 eV.", "At 633 nm, by axis, ε is −17 + 9.3i across c and 9.2 + 9.9i along c. Depending on the polarisation, it reflects 81% across c and 37% along c, a contrast of 45 points by the unrounded values.", "Between 0.5 and 5 eV, a small sphere of it in water absorbs with its most prominent peak at 4.56 eV, where its cross-section for each volume is 134 μm² per μm³ and ε is −2.1 + 2.4i for the polarisation that absorbs most. The sphere's plasmon needs ε₁ near −3.5 and a small ε₂.", "From 1.64 eV to 1.88 eV the crystal is hyperbolic: ε₁ is negative for one polarisation and positive for another, and in both larger in size than ε₂. The loss matters least at 1.79 eV, where ε is −19 + 15i across c and 7.3 + 5.7i along c. Its lower end is set by the positive ε₁, and just beyond it ε is 2.2 + 2.3i along c. Its upper end is set by the positive ε₁, and just beyond it ε is 8.2 + 8.3i along c."]}, "run_times": {"this_property": ["r²SCAN single point with independent-particle optics (3 atoms, 1,200 k-points, 49 bands, k·p interpolation between the k-points): 41 s on 4 vCPUs (Intel Xeon)."]}}